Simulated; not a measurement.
{"formula": "Rb4Th2(P2Se6)3", "space_group": "P-1", "property": "point defect", "of": {"defect": "N on Se's site", "site": ["Se", "2i", 0.1105, 0.2711, 0.8271]}, "method": {"name": "DD-RSH-CAM supercell at one k-point, with the atoms held where r²SCAN+rVV10 left them after a search in PBEsol, and corrected for its size", "program": "VASP 6.6.1, with our DFT code for the band gap and the permittivities, and pydefect 0.10.1 for the correction", "known_error": "Four deep acceptors' levels were 0.4 to 1.2 eV deeper than measured."}, "notes": ["Only the nearest neighbours are listed, so longer bonds may be left out.", "The remaining notes are on the crystal's structure and ground state.", "A measured crystal that otherwise matches it is reported with a distortion to a lower symmetry, which the calculated one lacks.", "The gap in r²SCAN+rVV10 is typically 20 to 30% too narrow, by our tests."], "caution": "Some of these results are doubtful; see the notes after them.", "values": {"host_band_gap_eV": 2.8, "stable_charges": [1, -1], "further_charges_may_be_stable": true, "transition_levels": [{"charges": "+1/-1", "above_valence_band_eV": 0.85, "below_conduction_band_eV": 1.95}]}, "structure": {"cell": {"a": 10.3, "b": 10.546, "c": 16.693, "alpha": 90.4, "beta": 107.74, "gamma": 91.85}, "sites": [["Rb", "2i", 0.0239, 0.2521, 0.0321], ["Rb", "2i", 0.2585, 0.3186, 0.3705], ["Rb", "2i", 0.296, 0.8296, 0.6522], ["Rb", "2i", 0.4541, 0.7394, 0.9597], ["Th", "2i", 0.1948, 0.7755, 0.2784], ["Th", "2i", 0.2266, 0.2813, 0.6705], ["P", "2i", 0.0444, 0.9579, 0.7739], ["P", "2i", 0.0704, 0.5764, 0.4906], ["P", "2i", 0.2154, 0.085, 0.8512], ["P", "2i", 0.2739, 0.5695, 0.1218], ["P", "2i", 0.4599, 0.4948, 0.2152], ["P", "2i", 0.4911, 0.9285, 0.4466], ["Se", "2i", 0.0053, 0.9419, 0.351], ["Se", "2i", 0.0126, 0.2454, 0.4858], ["Se", "2i", 0.0313, 0.5647, 0.3518], ["Se", "2i", 0.0996, 0.7644, 0.7789], ["Se", "2i", 0.1105, 0.2711, 0.8271], ["Se", "2i", 0.1139, 0.0019, 0.1673], ["Se", "2i", 0.1237, 0.5171, 0.1871], ["Se", "2i", 0.2448, 0.4886, 0.0001], ["Se", "2i", 0.2734, 0.0296, 0.9793], ["Se", "2i", 0.2725, 0.5155, 0.5657], ["Se", "2i", 0.2945, 0.1129, 0.5379], ["Se", "2i", 0.2959, 0.7768, 0.1279], ["Se", "2i", 0.3574, 0.4507, 0.8195], ["Se", "2i", 0.3692, 0.7668, 0.4687], ["Se", "2i", 0.3741, 0.0831, 0.7886], ["Se", "2i", 0.3789, 0.0112, 0.3269], ["Se", "2i", 0.4181, 0.2947, 0.2186], ["Se", "2i", 0.468, 0.6175, 0.3277]], "relaxed_in": "r²SCAN+rVV10", "starting_structure": "a measured one from the Crystallography Open Database"}, "ground_state": {"method": "r²SCAN+rVV10", "program": "our DFT code", "energy_above_hull_meV_per_atom": 0, "magnetic_order": "none"}, "notes_on_the_results": {"notes": ["Charges from +1 to −1 were calculated, in a supercell of 60 atoms whose images lie 10.3 Å apart. There, at one mean-value k-point, away from Γ, VASP relaxed twelve defect structures with PBEsol, and then, with r²SCAN+rVV10, the best at each charge that the defect held. A relaxation stops, often at its first step in the second functional, once it is predicted to gain under 4 meV more in the first or 8 meV in the second, and that gain is counted. One that runs out of steps may have up to 50 meV left. The size correction (after Kumagai and Oba) uses a static permittivity of 9.2 to 11.9 by axis. Of three sites it is on the one that is lowest at a charge of −1, by 0.11 and 1.08 eV in PBEsol. Its other charges were started only there, and on another site its levels may differ. Of the 36 sites that Se has, only three were calculated.", "VASP then ran DD-RSH-CAM on four of the defect's structures and on the perfect cell, with the atoms held. Those are the states that were stable in r²SCAN or might become so, and the hybrid hasn't tested any other charge. The valence-band top is the perfect cell's highest level, moved by r²SCAN's step from its k-point to the true top, and the gap of 2.8 eV is DD-RSH-CAM's by our DFT code. These values leave out spin–orbit coupling, which hardly changes the ground state's gap. DD-RSH-CAM's share of exact exchange falls from 100% at short range to 17% at long range, which is the inverse of the crystal's electronic permittivity, and is half way between at 0.4 Å. Where a band edge is made of f levels, DD-RSH-CAM's gap can be far too wide. In our tests of CeO₂ and ThO₂, whose f shells are empty, it is 5.0 and 7.3 eV, where HSE06 gives 3.6 and 6.1.", "As the Fermi level rises through the gap, the defect's charge goes from +1 to −1. (+1/−1) lies 0.85 eV above the valence-band top and 1.95 eV below the conduction-band bottom. It takes more than one electron at once, but there the charge 0 lies 0.05 eV higher, so near that a negative U isn't shown.", "Counting from the valence-band top, the study from r²SCAN+rVV10's energies, in HSE06's gap of 2.3 eV, has (+1/0) unsettled at 0.08 eV; (0/−1) at 0.67 eV. That puts (0/−1) 1.66 eV below HSE06's conduction-band bottom. That study's energy at a charge of 0 isn't plain r²SCAN's, whose self-interaction tends to spread a carrier. The trapped hole's energy is taken from its orbital, as calculated in the same structure without that carrier.", "At a charge of −1, it has 1 P at 1.62 Å, where Se had 1 P at 2.25 Å, and lies 0.9 Å off the site, and one Se atom has moved 0.7 Å towards the defect's site. At a charge of +1, it has 1 P at 1.67 Å and 1 Se at 1.90 Å, where Se had 1 P at 2.25 Å, and lies 1.3 Å off the site, and 3 Se atoms have moved 0.8 to 0.9 Å off their sites.", "At a charge of +1, DD-RSH-CAM leaves a force of 0.8 eV/Å, net of any in the perfect cell, on an atom, so that state might gain up to some tenths of an eV by relaxing. With self-interaction taken out, the study in r²SCAN traps a hole 0.67 eV from the valence-band top, at a charge of 0. Methods can differ by half an eV or more on such a carrier, even on one structure.", "Much of the conduction-band bottom lies on Th, whose 5f levels r²SCAN+rVV10 misplaces, so the defect's levels are less sure than usual.", "The remaining notes are on the crystal's structure and ground state.", "The crystal's relaxation began in space group P1 with 60 atoms in the primitive cell, and ended within 0.03 Å of the higher symmetry of space group P-1."]}, "run_times": {"this_property": ["Our DFT code, r²SCAN DFPT permittivity and Born charges with their ground state (60 atoms, 12 k-points, further k-points of its own for the field's response): 6.6 min on 16 vCPUs (AMD EPYC).", "Our DFT code, RPA@r²SCAN dielectric matrix at one q-point with its ground state (60 atoms, 1 k-point, 7,200 empty bands, 100 eV screening cutoff): 1.7 h on 16 vCPUs (Intel Xeon).", "Our DFT code, DD-RSH-CAM single point (60 atoms, 4 k-points): 26 min on 32 vCPUs (Intel Xeon).", "Our DFT code, DD-RSH-CAM's screened stand-in single point with band energies (60 atoms, 4 k-points, bands at 3 k-points): 1.8 h on 32 vCPUs (Intel Xeon).", "Our DFT code, r²SCAN single point (60 atoms, 9 k-points): 5 s on one H100 GPU.", "Our DFT code, r²SCAN single point (60 atoms, 24 k-points): 73 s on 16 vCPUs (Intel Xeon).", "Our DFT code, r²SCAN single point with band energies, 4 runs (60 atoms): from 32 s (12 k-points, bands at 4 k-points) to 3.4 min (9 k-points, bands at 15 k-points) on 16 vCPUs (AMD EPYC), summing to 7.5 min.", "Our DFT code, HSE06 single point with band energies (60 atoms, 4 k-points, bands at 3 k-points): 37 min on 32 vCPUs (AMD EPYC).", "Our DFT code, r²SCAN DFPT Γ-point phonons, permittivity and Born charges with their ground state (60 atoms, 12 k-points, further k-points of its own for the field's response): 35 s on one H100 GPU.", "pydefect, finite-size charge corrections, 38 runs: 2 to 5 s each on 4 vCPUs, summing to 1.8 min.", "Its runs, timed or not, include those on the perfect crystal, and the semilocal search for the defect's structures."]}}